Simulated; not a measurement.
{"defect": "a vacancy of O", "place": "5.1 Å into the amorphous Al₂O₃ from interface 2, bixbyite In₂O₃(001) over amorphous Al₂O₃", "stack": "amorphous Al₂O₃ on bixbyite In₂O₃(001)", "series": ["the O vacancy in a stack of amorphous Al₂O₃ on bixbyite In₂O₃(001), by its depth at interface 2, bixbyite In₂O₃(001) over amorphous Al₂O₃"], "model": "The clean cell has 230 atoms and is 10.2 × 10.2 Å in the plane. It repeats 15 Å of bixbyite In₂O₃ and 12 Å of amorphous Al₂O₃, with no vacuum. The periodic stack has 15 Å of bixbyite In₂O₃(001), at its own lattice, and 12 Å of amorphous Al₂O₃, with two abrupt interfaces and no hydrogen. The glass was melted and quenched between the crystal's faces, with springs to keep the crystal whole, on the learned potential NEP89, and then annealed on the learned potential PET-MAD, while a restraint kept the layers from polarising along the normal. This one was chosen from 8 that r²SCAN relaxed, by their energies, gaps, built-in fields and odd coordinations. r²SCAN aged it by keeping whichever of 140 local disturbances lowered it, and relaxed its atoms and its period. It is one model of many possible local structures. The disorder of so small a cell leaves a built-in field of about 0.5 V/nm in the film, in HSE06, which shifts its levels with depth.", "method": "Plane-wave PAW DFT in our DFT code, with waves that fade out about a cutoff of 510 eV and end at 561, the one k-point (¼, ¼, ¼) and 0.01 eV of Gaussian smearing. The meta-GGA r²SCAN and the screened hybrid HSE06 each relaxed all the atoms, at a fixed lattice. The learned potential PET-MAD, which knows no charge, relaxed 116 starts near this site and proposed 16 forms. Rough neutral single points, and then the relaxed states' orbitals, suggested which charges could be stable with the Fermi level between about 0.0 and 4.2 eV on HSE06's scale below. No charge past ±4 was tried, nor past ±2 in a cell that differs from the clean one only by an O atom or an added H. r²SCAN relaxed the likeliest forms, and some that were built by rule, with the charge +2, +1 or 0. In each charge that it held, it also relaxed any new form among the lowest two that another learned potential found from those forms and 32 or more distortions. That search had two rounds, whose starts and forms are counted together, repeats included. The second had more and other distortions, and handed up to twice as many forms to r²SCAN. In the end, in the model of the images, one Gaussian and its dipole were replaced, unless that gave a lower energy, by three Gaussian charges of either sign, at the defect's centre and 4 Å above and below it, which add up to its own and are fitted to the far atoms' potential. The forms were then ranked again. HSE06 relaxed the lowest of them and further starts, with the charge +2, +1 or 0. Each charge's lowest state was then solved again, in every functional, with a free spin and a search for lower electronic states. A charge counts only if it stays at the defect. Its periodic images are removed by this study's own solution of Komsa and Pasquarello's model, with a Gaussian charge and a fitted dipole between layers of calculated permittivity, lined up at the far atoms. As a check, HSE06 relaxed each state again in a cell of twice the area, without that search. A layer's band edges are calculated apart, in the same functional on a k-mesh, and lined up by the potential at its inner atoms. They are the bulk material's, and lack a thin layer's confinement, though a monolayer's are those of the lone sheet. A crystal's have r²SCAN's shift from spin–orbit coupling, which nothing else has, and a glass's lie in the tails of its bands. No energy has vibrations or temperature.", "known_errors": "Against 10 measured levels of dangling bonds at Si and SiC under SiO₂, HSE06 was 0.58 eV off on average (28% of the gap). That failed our check, as it did no better between like cases than predicting no change. On Si its +1/0 levels were on average 0.31 eV too low (28%), and its 0/−1 levels 0.13 eV too high (12%). On SiC those of a C adatom over a second-layer C, which may not be the measured centre, were 2.01 eV too high (62%). Against 46 measured levels of main-group defects in bulk crystals, placed in the middle of such stacks' channels, HSE06 gave a value for 43, and was 0.13 eV off on average (7% of the gap). That missed our marks, but beat predicting no change between like cases. Against 24 measured levels of transition metals placed likewise, HSE06 was 0.18 eV off on average (13% of the gap). That passed our check. Against 9 measured levels in insulators, which are less surely assigned, HSE06 gave a value for 7, and was 0.54 eV off on average (8% of the insulator's calculated gap), mostly too low. That missed our marks, but beat predicting no change between like cases. Against 36 measured valence offsets at insulators, HSE06 was 0.73 eV off on average (36% of their size), mostly too low. That missed our marks, but beat predicting no change between like cases. HSE06's isotropic hyperfine couplings were a median of 22% from 9 measured ones. That missed our marks, but beat predicting no change between like cases. A 4×4 k-mesh moved r²SCAN's formation energies of seven defects by up to 0.03 eV (about 1%) in a stack on Si that is 12 Å wide, and a Si vacancy's by 0.18 eV (about 5%) in one of 11 Å. The search for forms had one round unless the method says two, and it can miss a lower one, above all in a glass. After one round, a harder search put some charge over 0.1 eV lower in r²SCAN in 18 of 70 random defects, by 0.55 eV on average (19% of those formation energies) and up to 1.3. After two, a third round did so in 8 of 50 others, by 0.47 eV on average (23% of those formation energies) and up to 1.0. A state with fewer than two unpaired electrons had our DFT code's light search for lower electronic states, and its standard one lowered none of 180 such states. In 139 defects, VASP's r²SCAN levels on the same structures differed by 0.02 eV on average (0.8% of the first layer's HSE06 gap).", "notes": ["In r²SCAN charge +2 lies 0.87 eV lower, by its relaxation alone, once the defect has moved to a site nearby, which isn't counted here.", "In HSE06's charge +2 a neighbouring O has moved into the vacant site and left its own, which makes another defect. So a level between such a charge and another joins two different defects.", "No vacancy was annealed. An ionic glass can close up around an ionised one, so charge +2 may reach lower forms, which would raise its levels. In two bulk cells of amorphous IGZO, anneals gained 0.5 to 0.9 eV, though much of that may have been the glass's own ageing.", "The defect may have further levels in its own layer's wider gap, since a charge whose orbital lies in the bands of bixbyite In₂O₃ can't be kept on it here.", "In HSE06 the valence band of amorphous Al₂O₃ reaches into the gap of bixbyite In₂O₃, to 0.26 eV, so a level or a Fermi level under that lies in that band.", "At a level outside the gap of bixbyite In₂O₃, one of the two charges would in time give its carrier to those bands. It stays at the defect here, since this thin cell's gap is wider or its own atoms hold it.", "In the cell of twice the area, the stack rearranged far from the defect in charge +2, so that gives no check."], "conventions": "Edges, levels and orbitals count from each functional's own valence edge of bixbyite In₂O₃, where that layer comes nearest to the defect. A formation energy has the Fermi level there, and exchanges atoms with O₂ molecules. Atoms keep their numbers in the clean stack. The near atoms' places count from the defect's centre, with z across the layers. Each is at its periodic image nearest that, so a bond may cross the cell's edge. An IAO charge is an atom's charge in our DFT code's intrinsic atomic orbitals. A distortion includes any shift of whole layers against each other, which so small a cell can exaggerate.", "the_site_in_the_clean_stack_in_HSE06": {"atoms": [{"atom": "O222", "bonds_angstrom": ["Al 1.836", "Al 1.860", "Al 1.863"], "bond_angles_degrees": [93.4, 126.2, 138.9], "iao_charge": -0.88}], "distances_between_its_neighbours_angstrom": [2.71, 3.3, 3.46]}, "band_edges_eV": {"HSE06": {"bixbyite In₂O₃": {"valence": 0.0, "conduction": 2.6}, "amorphous Al₂O₃": {"valence": 0.26, "conduction": 5.69}}, "HISS": {"bixbyite In₂O₃": {"valence": 0.0, "conduction": 3.55}, "amorphous Al₂O₃": {"valence": 0.18, "conduction": 6.69}}, "TASK": {"bixbyite In₂O₃": {"valence": 0.0, "conduction": 2.67}, "amorphous Al₂O₃": {"valence": 0.31, "conduction": 6.43}}, "r²SCAN": {"bixbyite In₂O₃": {"valence": 0.0, "conduction": 1.67}, "amorphous Al₂O₃": {"valence": 0.35, "conduction": 4.73}}, "G₀W₀ from HSE06, in the bulk crystal, on HSE06's scale, with no like correction to the defect's levels": {"known_error": "G₀W₀'s edges aren't shown to be better than the hybrids'. It has no vertex terms or vibrations, its gap of Si is 1.41 eV, or 26% over the 1.12 measured at room temperature, and a start from r²SCAN made seven crystals' gaps 6 to 15% narrower.", "bixbyite In₂O₃": {"valence": -0.86, "conduction": 2.54}}}, "lowest held charges as the Fermi level rises through the gap of bixbyite In₂O₃": {"HSE06": ["+2"], "HISS": ["+2"], "TASK": ["+2"], "r²SCAN": ["+2"]}, "charge_transition_levels": [{"charges": "+2/+1", "eV": {"HSE06": 4.25, "HISS": 4.9, "TASK": 3.75, "r²SCAN": 3.4}, "against bixbyite In₂O₃": {"over the conduction edge": ["HSE06", "HISS", "TASK", "r²SCAN"]}, "in_HSE06": {"both_charges_can_be_the_lowest": false, "note": "The two charges differ in their bonds, so the distortion and any relaxation energy include that rebonding, which may have a barrier.", "from the edges of bixbyite In₂O₃, eV": {"over_valence": 4.25, "under_conduction": -1.64}, "from the edges of amorphous Al₂O₃, eV": {"over_valence": 3.99, "under_conduction": 1.45}, "at the fixed atoms of charge +1": {"vertical_level_eV": 1.89, "relaxation_energy_eV": 2.36}}}, {"charges": "+2/0", "eV": {"HSE06": 3.97, "HISS": 4.67, "TASK": 3.46, "r²SCAN": 3.19}, "against bixbyite In₂O₃": {"over the conduction edge": ["HSE06", "HISS", "TASK", "r²SCAN"]}, "in_HSE06": {"both_charges_can_be_the_lowest": true, "note": "The two charges differ in their bonds, so the distortion and any relaxation energy include that rebonding, which may have a barrier.", "from the edges of bixbyite In₂O₃, eV": {"over_valence": 3.97, "under_conduction": -1.37}, "from the edges of amorphous Al₂O₃, eV": {"over_valence": 3.71, "under_conduction": 1.73}}}, {"charges": "+1/0", "eV": {"HSE06": 3.69, "HISS": 4.44, "TASK": 3.16, "r²SCAN": 2.98}, "against bixbyite In₂O₃": {"over the conduction edge": ["HSE06", "HISS", "TASK", "r²SCAN"]}, "in_HSE06": {"both_charges_can_be_the_lowest": false, "mass_weighted_distortion_angstrom_root_u": 4.2, "note": "The two charges differ in their bonds, so the distortion and any relaxation energy include that rebonding, which may have a barrier.", "from the edges of bixbyite In₂O₃, eV": {"over_valence": 3.69, "under_conduction": -1.09}, "from the edges of amorphous Al₂O₃, eV": {"over_valence": 3.43, "under_conduction": 2.01}, "at the fixed atoms of charge 0": {"vertical_level_eV": 1.68, "relaxation_energy_eV": 2.0}, "eV in a cell of twice the area": 3.69}}], "U = E(q+1) + E(q−1) − 2E(q), in eV, by q": {"+1": {"HSE06": -0.56, "HISS": -0.46, "TASK": -0.6, "r²SCAN": -0.42}}, "charge_states": [{"charge": "+2", "formation_energy_eV": {"HSE06": -1.14, "HISS": -2.07, "r²SCAN": 0.68}, "in_HSE06": {"net_spin_moment_mu_B": 0, "atoms": [{"atom": "Al146", "bonds_angstrom": {"O208": 1.747, "O166": 1.822, "O201": 1.85, "O110": 1.943}, "bond_angles_degrees": [87.0, 91.3, 97.7, 97.9, 113.2, 153.9], "iao_charge": 1.39, "iao_charge_in_the_clean_stack": 1.33}, {"atom": "Al157", "bonds_angstrom": {"O204": 1.67, "O175": 1.754, "O229": 1.769, "O209": 1.79}, "bond_angles_degrees": [94.5, 104.5, 107.7, 108.7, 118.5, 122.3], "iao_charge": 1.32, "iao_charge_in_the_clean_stack": 1.31}, {"atom": "Al150", "bonds_angstrom": {"O204": 1.698, "O210": 1.791, "O198": 1.894, "O196": 1.97, "O165": 1.992}, "iao_charge": 1.31, "iao_charge_in_the_clean_stack": 1.28}, {"atom": "In48", "bonds_angstrom": {"O100": 2.05, "O172": 2.051, "O114": 2.14, "O97": 2.152, "O206": 2.309}, "iao_charge": 1.24, "iao_charge_in_the_clean_stack": 1.26}, {"atom": "O193", "bonds_angstrom": {"Al147": 1.793, "Al151": 1.799, "Al138": 2.099}, "bond_angles_degrees": [90.3, 124.8, 144.8], "iao_charge": -0.89, "iao_charge_in_the_clean_stack": -0.91}, {"atom": "Al128", "bonds_angstrom": {"O221": 1.731, "O213": 1.783, "O196": 1.789, "O228": 1.812}, "bond_angles_degrees": [94.7, 98.7, 100.7, 106.6, 126.9, 132.7], "iao_charge": 1.36, "iao_charge_in_the_clean_stack": 1.32}, {"atom": "O204", "bonds_angstrom": {"Al157": 1.67, "Al150": 1.698}, "bond_angles_degrees": [133.2], "iao_charge": -0.92, "iao_charge_in_the_clean_stack": -0.88}, {"atom": "Al133", "bonds_angstrom": {"O180": 1.829, "O210": 1.975, "O221": 1.976, "O217": 1.996, "O230": 2.016, "O165": 2.106}, "iao_charge": 1.33, "iao_charge_in_the_clean_stack": 1.32}], "distances_across_the_defect_angstrom": {"Al157–Al150": 3.09, "Al146–Al150": 4.26, "Al146–Al157": 4.66}, "new_bonds_angstrom": {"Al127–O194": 2.15, "Al133–O230": 2.02, "Al138–O193": 2.1, "Al146–O201": 1.85}, "broken_bonds_angstrom": {"In48–O193": 3.31, "Al128–O204": 3.88, "Al133–O196": 3.01, "Al146–O197": 2.83}, "largest_move_of_a_host_atom_angstrom": {"within 5 Å": 1.93, "beyond": 0.45}, "included_correction_for_periodic_images_eV": 0.4, "near_atoms_angstrom": {"O204": [-0.01, 0.45, 0.61], "Al150": [0.54, 1.79, -0.28], "Al157": [-1.41, 0.16, 1.48], "O209": [-1.63, -1.62, 1.39], "O196": [-1.3, 2.27, -0.78], "O198": [2.35, 1.42, 0.18], "Al124": [-0.08, -2.49, 1.54], "O208": [2.64, -1.32, 0.29], "O110": [2.01, -0.7, -2.1], "O197": [-0.96, -2.34, -1.61], "Al146": [1.78, -2.24, -0.93], "O178": [-0.8, 0.38, -2.87], "O210": [1.09, 2.02, -1.97], "Al158": [-2.09, 1.14, -1.96], "O214": [1.02, -1.6, 2.57], "O181": [-2.93, -0.28, -1.29], "O229": [-2.95, 0.91, 1.06], "Al138": [0.96, 0.53, -3.12], "O166": [0.83, -3.31, 0.2], "O175": [-1.47, 0.65, 3.16], "O165": [1.19, 3.67, -0.29], "Al128": [-1.62, 3.9, -0.13], "Al133": [0.7, 3.92, -2.32], "O193": [0.5, -0.88, -4.6], "Al147": [-1.21, -0.32, -4.61], "O201": [3.24, -3.09, -1.68], "O228": [-0.74, 4.73, 1.22], "O213": [-3.31, 3.72, 0.4], "O221": [-0.89, 4.73, -1.46], "O217": [1.01, -4.29, -2.61], "O230": [2.71, 4.05, -2.3], "O180": [-0.07, 3.86, -3.98], "Al151": [1.67, -2.02, -5.34], "O114": [-1.85, -1.05, -6.32], "O172": [1.03, -3.28, -6.39], "O206": [-1.98, -3.71, -6.12], "In48": [-0.55, -2.39, -7.36], "O97": [0.56, -1.08, -8.66], "O100": [-1.42, -3.41, -8.91]}}, "higher_forms_without_the_electronic_search": {"r²SCAN": [{"eV_higher": 1.24, "net_spin_moment_mu_B": 0, "new_bonds_angstrom": {"In5–O175": 2.29, "In5–O212": 2.4, "In7–O109": 2.36, "Al127–O194": 2.1, "Al133–O230": 1.96, "Al137–O220": 2.0, "Al139–O204": 1.95, "Al142–O229": 2.01, "Al146–O201": 1.82, "Al152–O173": 1.96, "Al157–O211": 1.98, "Al157–O212": 1.83, "Al157–O214": 1.81}, "broken_bonds_angstrom": {"In2–O173": 2.54, "In5–O177": 2.9, "In7–O167": 2.96, "In8–O207": 2.67, "Al128–O204": 3.49, "Al133–O165": 2.51, "Al133–O196": 3.27, "Al139–O212": 2.51, "Al146–O197": 2.96, "Al149–O212": 3.19, "Al152–O211": 3.04, "Al154–O214": 3.19, "Al157–O209": 3.39, "Al157–O229": 3.63}}, {"eV_higher": 1.45, "net_spin_moment_mu_B": 0, "new_bonds_angstrom": {"In5–O175": 2.33, "In5–O212": 2.39, "In7–O109": 2.39, "Al133–O230": 1.88, "Al137–O220": 1.98, "Al138–O193": 2.11, "Al139–O204": 1.99, "Al142–O229": 2.06, "Al146–O217": 1.85, "Al152–O173": 2.04, "Al152–O187": 2.14, "Al153–O215": 1.9, "Al157–O211": 1.99, "Al157–O212": 1.83, "Al157–O214": 1.79, "Al159–O170": 1.92}, "broken_bonds_angstrom": {"In2–O173": 2.52, "In5–O177": 2.94, "In7–O167": 3.0, "In8–O207": 2.69, "In48–O193": 3.31, "Al125–O215": 2.8, "Al128–O204": 3.53, "Al133–O165": 2.62, "Al133–O196": 3.12, "Al133–O217": 2.95, "Al139–O212": 2.42, "Al141–O170": 2.42, "Al149–O212": 3.14, "Al152–O211": 3.11, "Al154–O214": 3.18, "Al157–O209": 3.42, "Al157–O229": 3.65}}]}}, {"charge": "+1", "formation_energy_eV": {"HSE06": 3.11, "HISS": 2.84, "r²SCAN": 4.08}, "in_HSE06": {"net_spin_moment_mu_B": 1, "atoms": [{"atom": "Al146", "bonds_angstrom": {"O208": 1.866, "O166": 1.933, "O197": 1.937, "O110": 1.947}, "bond_angles_degrees": [81.6, 83.7, 87.9, 104.6, 148.9, 171.4], "iao_charge": 1.07, "iao_charge_in_the_clean_stack": 1.33}, {"atom": "Al157", "bonds_angstrom": {"O204": 1.737, "O175": 1.747, "O229": 1.777, "O209": 1.834}, "bond_angles_degrees": [92.2, 98.0, 100.8, 102.3, 109.8, 143.9], "iao_charge": 1.29, "iao_charge_in_the_clean_stack": 1.31}, {"atom": "Al150", "bonds_angstrom": {"O204": 1.726, "O210": 1.86, "O198": 1.861, "O165": 1.929, "O196": 2.022}, "iao_charge": 1.24, "iao_charge_in_the_clean_stack": 1.28}, {"atom": "Al128", "bonds_angstrom": {"O221": 1.742, "O213": 1.778, "O228": 1.813, "O196": 1.821}, "bond_angles_degrees": [93.9, 96.7, 102.7, 104.8, 131.3, 131.7], "iao_charge": 1.36, "iao_charge_in_the_clean_stack": 1.32}, {"atom": "O204", "bonds_angstrom": {"Al150": 1.726, "Al157": 1.737}, "bond_angles_degrees": [121.4], "iao_charge": -0.9, "iao_charge_in_the_clean_stack": -0.88}, {"atom": "Al133", "bonds_angstrom": {"O180": 1.846, "O217": 1.877, "O210": 1.915, "O221": 2.013, "O230": 2.069, "O165": 2.082}, "iao_charge": 1.33, "iao_charge_in_the_clean_stack": 1.32}, {"atom": "O196", "bonds_angstrom": {"Al158": 1.786, "Al128": 1.821, "Al150": 2.022}, "bond_angles_degrees": [96.6, 123.5, 139.7], "iao_charge": -0.88, "iao_charge_in_the_clean_stack": -0.88}], "distances_across_the_defect_angstrom": {"Al157–Al150": 3.02, "Al146–Al150": 3.69, "Al146–Al157": 3.84}, "new_bonds_angstrom": {"Al133–O230": 2.07}, "broken_bonds_angstrom": {"Al128–O204": 3.05, "Al133–O196": 2.99}, "largest_move_of_a_host_atom_angstrom": {"within 5 Å": 0.75, "beyond": 0.33}, "hirshfeld_spins": {"Al146": 0.35, "Al150": 0.08, "Al157": 0.08, "Al124": 0.06}, "hyperfine_couplings_MHz": [{"atom": "Al146", "isotope": "Al-27", "isotropic": 628.8, "principal_values": [602.9, 604.1, 679.4]}, {"atom": "O197", "isotope": "O-17", "isotropic": -56.8, "principal_values": [-66.4, -52.0, -51.8]}, {"atom": "O208", "isotope": "O-17", "isotropic": -39.2, "principal_values": [-53.9, -31.9, -31.8]}, {"atom": "Al150", "isotope": "Al-27", "isotropic": 12.0, "principal_values": [9.4, 9.5, 17.0]}], "localised_orbitals": [{"eV": 2.64, "spin": "up", "filling": 1.0, "share_on_the_near_atoms": 0.9, "largest_shares": {"Al146": 0.38, "Al150": 0.07, "O208": 0.07, "Al157": 0.06}}, {"eV": 4.88, "spin": "down", "filling": 0.0, "share_on_the_near_atoms": 0.61, "largest_shares": {"Al146": 0.2, "Al157": 0.06, "Al150": 0.05, "O209": 0.04}}], "included_correction_for_periodic_images_eV": 0.07, "near_atoms_angstrom": {"Al146": [0.93, -1.62, -0.81], "Al150": [0.58, 1.98, -0.09], "Al157": [-1.36, 0.36, 1.56], "O204": [-0.19, 1.64, 1.41], "O209": [-1.59, -1.45, 1.44], "O196": [-1.26, 2.24, -0.89], "O198": [2.33, 1.42, 0.21], "O208": [2.45, -1.29, 0.22], "O197": [-0.65, -2.23, -1.76], "Al124": [-0.13, -2.44, 1.63], "O110": [1.97, -0.66, -2.14], "O210": [1.12, 2.11, -1.87], "O178": [-0.67, 0.32, -2.97], "Al158": [-2.0, 1.11, -2.06], "O181": [-2.8, -0.3, -1.31], "O214": [1.0, -1.56, 2.62], "Al138": [1.06, 0.72, -2.94], "O229": [-2.95, 0.94, 1.04], "O166": [0.65, -3.22, 0.24], "O175": [-1.55, 0.64, 3.28], "O165": [1.25, 3.78, -0.28], "Al128": [-1.59, 3.86, -0.13], "Al133": [0.77, 3.94, -2.3], "O228": [-0.76, 4.75, 1.22], "O213": [-3.28, 3.71, 0.4], "O221": [-0.86, 4.76, -1.44], "O217": [1.12, -4.4, -2.58], "O230": [2.83, 4.01, -2.28], "O180": [-0.02, 3.8, -3.96]}}, "change of HSE06's formation energy in a cell of twice the area, eV": -0.01}, {"charge": "0", "formation_energy_eV": {"HSE06": 6.79, "HISS": 7.28, "r²SCAN": 7.06}, "in_HSE06": {"net_spin_moment_mu_B": 0, "atoms": [{"atom": "Al146", "bonds_angstrom": {"O208": 1.904, "O110": 1.978, "O197": 1.979, "O166": 2.036}, "bond_angles_degrees": [79.7, 80.3, 83.8, 103.0, 136.5, 159.0], "iao_charge": 0.95, "iao_charge_in_the_clean_stack": 1.33}, {"atom": "Al157", "bonds_angstrom": {"O175": 1.773, "O229": 1.794, "O204": 1.822, "O209": 1.866}, "bond_angles_degrees": [86.6, 95.0, 97.1, 98.6, 103.4, 157.3], "iao_charge": 1.19, "iao_charge_in_the_clean_stack": 1.31}, {"atom": "Al150", "bonds_angstrom": {"O204": 1.782, "O198": 1.864, "O210": 1.904, "O196": 2.062}, "bond_angles_degrees": [80.1, 82.5, 85.2, 106.2, 152.1, 159.7], "iao_charge": 1.01, "iao_charge_in_the_clean_stack": 1.28}, {"atom": "Al128", "bonds_angstrom": {"O221": 1.753, "O213": 1.8, "O196": 1.819, "O228": 1.821}, "bond_angles_degrees": [95.4, 95.6, 100.8, 104.9, 125.3, 138.5], "iao_charge": 1.36, "iao_charge_in_the_clean_stack": 1.32}, {"atom": "O204", "bonds_angstrom": {"Al150": 1.782, "Al157": 1.822, "Al139": 2.179}, "bond_angles_degrees": [94.0, 95.2, 165.1], "iao_charge": -0.89, "iao_charge_in_the_clean_stack": -0.88}, {"atom": "Al133", "bonds_angstrom": {"O217": 1.875, "O180": 1.883, "O210": 1.924, "O165": 1.946, "O221": 1.973, "O230": 2.135}, "iao_charge": 1.32, "iao_charge_in_the_clean_stack": 1.32}, {"atom": "O196", "bonds_angstrom": {"Al158": 1.764, "Al128": 1.819, "Al150": 2.062}, "bond_angles_degrees": [101.4, 115.0, 143.6], "iao_charge": -0.89, "iao_charge_in_the_clean_stack": -0.88}, {"atom": "O165", "bonds_angstrom": {"Al155": 1.737, "Al148": 1.904, "Al133": 1.946}, "bond_angles_degrees": [88.6, 120.4, 143.2], "iao_charge": -0.89, "iao_charge_in_the_clean_stack": -0.86}], "distances_across_the_defect_angstrom": {"Al157–Al150": 2.66, "Al146–Al150": 3.02, "Al146–Al157": 3.47}, "new_bonds_angstrom": {"Al133–O230": 2.13, "Al139–O204": 2.18}, "broken_bonds_angstrom": {"Al128–O204": 2.77, "Al133–O196": 2.98, "Al150–O165": 2.57}, "largest_move_of_a_host_atom_angstrom": {"within 5 Å": 0.56, "beyond": 0.34}, "localised_orbitals": [{"eV": 2.33, "spin": "both", "filling": 1.0, "share_on_the_near_atoms": 0.92, "largest_shares": {"Al146": 0.28, "Al150": 0.19, "Al157": 0.1, "O204": 0.07}}], "included_correction_for_periodic_images_eV": 0.0, "near_atoms_angstrom": {"Al150": [0.49, 1.55, -0.09], "Al146": [0.79, -1.38, -0.73], "Al157": [-1.29, 0.33, 1.46], "O204": [-0.3, 1.85, 1.48], "O209": [-1.63, -1.51, 1.44], "O196": [-1.29, 2.19, -0.91], "O198": [2.32, 1.45, 0.25], "O208": [2.44, -1.25, 0.22], "O197": [-0.7, -2.2, -1.74], "O110": [1.94, -0.63, -2.15], "Al124": [-0.16, -2.46, 1.66], "O210": [1.1, 2.12, -1.8], "Al158": [-2.02, 1.09, -2.07], "O178": [-0.67, 0.33, -3.01], "O181": [-2.84, -0.31, -1.33], "Al138": [1.05, 0.76, -2.92], "O214": [0.99, -1.56, 2.62], "O166": [0.62, -3.15, 0.25], "O229": [-2.94, 0.91, 1.05], "O175": [-1.48, 0.56, 3.21], "Al148": [2.78, 2.83, -0.9], "Al128": [-1.52, 3.79, -0.07], "O165": [1.34, 3.96, -0.37], "Al139": [-0.72, 2.29, 3.57], "Al133": [0.71, 3.96, -2.21], "O213": [-3.24, 3.68, 0.41], "O228": [-0.72, 4.77, 1.24], "Al155": [0.91, -4.9, 0.7], "O221": [-0.9, 4.76, -1.4], "O217": [1.08, -4.4, -2.61], "O180": [-0.06, 3.76, -3.92], "O230": [2.85, 4.02, -2.32]}}, "change of HSE06's formation energy in a cell of twice the area, eV": -0.01, "higher_forms_without_the_electronic_search": {"r²SCAN": [{"eV_higher": 0.04, "net_spin_moment_mu_B": 0, "new_bonds_angstrom": {"Al133–O230": 2.17}, "broken_bonds_angstrom": {"Al133–O196": 2.92, "Al150–O165": 2.58}}]}}], "to_add_to_HSE06's_formation_energies_eV": {"with O from amorphous Al₂O₃ that is in equilibrium with the element Al": -5.0}, "agreement_of_the_functionals": {"formation_energies_of_one_sign": "2 of 3"}, "run_times": ["r²SCAN relaxation in our DFT code, 18 runs (229 to 230 atoms): 71 to 690 s each on 16 vCPUs (AMD EPYC, AMD EPYC 9755, Intel Xeon, Intel Xeon 6975P-C).", "search of the defect's forms with the learned potential PET-MAD, 2 runs (229 atoms): 511 to 895 s each on 16 vCPUs (AMD EPYC).", "r²SCAN single point with a search for lower states in our DFT code, 4 runs (229 to 230 atoms): 100 to 267 s each on 16 vCPUs (AMD EPYC, Intel Xeon).", "r²SCAN rough single points on the proposed forms in our DFT code, 5 runs (229 atoms): 34 to 139 s each on 16 vCPUs (AMD EPYC, Intel Xeon).", "relaxations with a learned potential, and not DFT, 6 runs (229 atoms): 9 to 18 s each on one shared H100.", "r²SCAN relaxation in our DFT code, 4 runs (229 to 230 atoms): 10 to 14 s each on one H100.", "r²SCAN single point with a search for lower states in our DFT code (229 atoms): 11 s on one H100.", "HSE06 relaxation in our DFT code (230 atoms): 186 s on 16 vCPUs (AMD EPYC).", "HSE06 single point with a search for lower states in our DFT code (230 atoms): 371 s on 32 vCPUs (AMD EPYC).", "HSE06 relaxation in our DFT code, 7 runs (229 to 459 atoms): 14 to 63 s each on one H100.", "HSE06 single point with a search for lower states in our DFT code, 5 runs (229 atoms): 29 to 33 s each on one H100.", "HISS single point with a search for lower states in our DFT code, 3 runs (229 atoms): 43 to 45 s each on one H100.", "HISS single point with a search for lower states in our DFT code (230 atoms): 462 s on 32 vCPUs (AMD EPYC).", "TASK single point with a search for lower states in our DFT code, 3 runs (229 atoms): 11 to 13 s each on one H100.", "TASK single point with a search for lower states in our DFT code (230 atoms): 94 s on 16 vCPUs (AMD EPYC).", "HSE06 relaxation in our DFT code (460 atoms): 26 s on one H200."]}